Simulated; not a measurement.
{"material": "amorphous Nb₆₆Ti₂₁Ta₁₃ oxide", "family": "optical oxide films and glasses", "design": {"base": "Nb", "second": "Ti", "second_percent": 21, "third": "Ta", "third_percent": 13, "fourth": null, "fourth_percent": 0}, "nominal_atomic_percent": {"Nb": 19.44, "O": 70.54, "Ta": 3.83, "Ti": 6.19}, "method": "One cell of this glass, which learned potentials quenched from the melt and DFT then relaxed. One cell's values scatter about the glass's. Springs kept the hot anions from pairing. So fast a quench leaves more disorder than a real glass has, and the composition may really crystallise or unmix. VASP then calculated the cells in r²SCAN+rVV10 at one k-point, without spin. A cell counts as relaxed if no force is over 0.15 eV/Å. A learned potential proposes how the ions follow a strain or a field, and directions in which it slides are pinned. That can leave one cell's modulus a fifth too high. The moduli are Voigt's averages, an upper bound. Neighbours are counted within 1.32 times the cation's usual distance to its three nearest anions, and their means are over the cations. The mean bond length averages each kind of bond's median. The formation energy is from the elements' crystals and molecules, whose runs had their own cutoff and k-meshes, with no correction. The electrons' responses are plain r²SCAN's. The spectrum is of independent electrons on a finer mesh, with the empty bands raised by HSE06's shift. Tauc's line is fitted where α is 30,000 to 200,000 per cm, and no gap is given where it ends well below the cells' lowest transitions. The index is at 633 nm, from ε∞ in a finite field, with that spectrum's dispersion.", "check_against_measurements": {"summary": "Against measurements on dense films and bulk glasses of oxides and oxynitrides, this method's mean error, and its root-mean-square error in a change, were: density 1% low and 5% (45 cases); Young's modulus 18% low and 21% (29 cases); index 1% high and 3% (34 cases); dielectric constant κ 3% low and 37% (76 cases); Tauc gap 13% low and 23% (31 cases, and 1 with no value). Over amorphous materials of all sorts, they were 1% high and 2% for 50 bond lengths, and 1% high and 13% for 53 coordination numbers. No formation energy or thermal conductivity was compared.", "properties": {"density": {"bar": "met", "least_change_taken_as_resolved": "12%"}, "Young's modulus": {"bar": "missed, with an error in a change of 21% (23% among films), against a bar of 11% and 64% for predicting no change", "least_change_taken_as_resolved": "26%"}, "refractive index": {"bar": "missed, with an error in a change of 4.1% among films, against a bar of 3.5% and 19% for predicting no change", "least_change_taken_as_resolved": "7%"}, "dielectric constant κ": {"bar": "missed, with an error in a change of 37% (45% among films), against a bar of 15% and 90% for predicting no change", "least_change_taken_as_resolved": "57%"}, "Tauc gap": {"bar": "missed, with an error in a change of 23%, against a bar of 9% and 39% for predicting no change", "least_change_taken_as_resolved": "26%"}, "mean bond length": {"bar": "missed, with an error in a change of 2.7% among films, against a bar of 2% and 22% for predicting no change", "least_change_taken_as_resolved": "4%"}, "mean coordination number": {"bar": "missed, with an error in a change of 13% (15% among films), against a bar of 10% and 69% for predicting no change", "least_change_taken_as_resolved": "17%"}}}, "atoms_in_the_cell": {"Nb": 20, "O": 72, "Ta": 4, "Ti": 6}, "density_g_per_cm3": 4.864, "youngs_modulus_gpa": 90.182, "mean_coordination": 5.833, "mean_bond_length_angstrom": 1.977, "formation_energy_ev_per_atom": -2.935, "static_dielectric_constant": 24.518, "refractive_index": 2.25, "tauc_gap_ev": 3.932, "bulk_modulus_gpa": 71.677, "shear_modulus_gpa": 34.946, "electronic_dielectric_constant": 4.786, "hse06_gap_between_levels_at_gamma_ev": 4.04, "failures": [], "structure_from_the_learned_potential": {"cubic_cell_side_angstrom": 11.101, "positions_angstrom": {"Nb": [[5.365, 2.06, 0.573], [2.53, 0.802, 10.501], [9.326, 6.352, 3.152], [3.87, 7.244, 8.981], [7.524, 6.581, 6.341], [10.649, 0.344, 1.402], [1.088, 5.572, 0.653], [6.567, 4.957, 1.394], [3.446, 4.254, 2.701], [1.246, 6.415, 3.979], [9.867, 8.241, 0.678], [6.325, 9.133, 8.445], [9.611, 3.366, 10.757], [9.535, 9.254, 4.19], [4.009, 2.404, 6.032], [8.227, 0.48, 10.268], [7.968, 2.196, 2.63], [0.94, 8.071, 6.788], [6.582, 0.193, 5.266], [6.283, 3.321, 8.88]], "O": [[3.67, 3.178, 4.367], [10.064, 6.308, 1.375], [5.596, 7.114, 6.409], [7.861, 9.818, 4.775], [7.629, 7.768, 8.038], [0.452, 7.56, 11.05], [3.693, 5.347, 8.906], [2.12, 2.674, 9.851], [4.37, 9.264, 8.379], [8.335, 3.238, 4.071], [1.922, 10.107, 10.529], [6.004, 2.263, 5.183], [10.89, 1.021, 6.363], [8.833, 7.879, 10.353], [1.903, 10.765, 4.093], [4.028, 0.603, 0.426], [6.62, 10.029, 6.896], [3.174, 9.451, 1.959], [8.863, 8.345, 2.388], [1.597, 4.729, 2.953], [7.86, 2.359, 9.987], [4.912, 5.4, 2.243], [10.811, 7.714, 3.673], [2.862, 7.384, 7.231], [9.955, 1.407, 10.91], [0.027, 3.916, 0.566], [6.721, 5.192, 8.745], [8.494, 7.256, 4.904], [6.879, 10.233, 9.828], [3.202, 5.844, 4.549], [2.771, 4.939, 0.833], [5.622, 7.451, 9.459], [3.043, 7.676, 10.558], [2.202, 8.143, 4.606], [10.174, 2.797, 8.756], [10.186, 10.661, 3.286], [7.195, 6.11, 0.087], [5.135, 3.301, 7.442], [7.601, 5.617, 2.846], [9.805, 1.775, 2.291], [4.964, 11.005, 4.005], [7.649, 2.833, 7.655], [8.106, 1.129, 5.987], [2.761, 3.395, 7.059], [8.943, 0.346, 8.571], [0.683, 4.663, 7.665], [3.807, 2.775, 1.663], [4.693, 8.133, 3.81], [6.25, 3.092, 2.18], [2.641, 0.983, 6.118], [10.826, 9.39, 5.683], [1.745, 9.948, 7.077], [10.539, 5.262, 3.891], [1.72, 7.098, 2.023], [8.945, 5.905, 7.394], [9.252, 10.308, 0.398], [0.674, 6.465, 5.797], [0.063, 7.82, 8.229], [1.191, 1.001, 0.949], [6.956, 1.04, 0.837], [9.294, 4.981, 9.69], [9.564, 3.391, 6.344], [7.338, 0.74, 3.483], [5.3, 1.872, 9.764], [7.008, 4.921, 5.739], [3.929, 9.418, 5.798], [3.125, 0.507, 8.759], [4.988, 0.672, 6.61], [0.289, 9.539, 1.393], [1.258, 5.438, 9.927], [5.788, 3.889, 10.938], [8.385, 3.744, 1.033]], "Ta": [[3.546, 9.812, 3.816], [1.947, 8.687, 0.749], [2.177, 4.165, 8.713], [3.996, 7.394, 5.356]], "Ti": [[3.582, 10.677, 7.244], [7.513, 3.139, 5.741], [10.036, 4.418, 7.771], [1.054, 11.01, 5.726], [7.937, 6.335, 9.481], [9.477, 1.664, 7.285]]}}, "structure_relaxed_by_dft": {"cubic_cell_side_angstrom": 11.114, "positions_angstrom": {"Nb": [[5.364, 2.071, 0.589], [2.546, 0.807, 10.493], [9.311, 6.355, 3.168], [3.883, 7.24, 8.965], [7.545, 6.612, 6.352], [10.638, 0.342, 1.398], [1.092, 5.564, 0.684], [6.585, 4.97, 1.393], [3.443, 4.277, 2.704], [1.238, 6.434, 3.953], [9.886, 8.236, 0.699], [6.349, 9.146, 8.483], [9.608, 3.37, 10.797], [9.557, 9.265, 4.202], [4.036, 2.416, 6.03], [8.215, 0.489, 10.303], [7.958, 2.191, 2.643], [0.947, 8.097, 6.781], [6.593, 0.178, 5.281], [6.298, 3.331, 8.903]], "O": [[3.681, 3.216, 4.37], [10.055, 6.319, 1.386], [5.612, 7.134, 6.427], [7.872, 9.82, 4.806], [7.65, 7.77, 8.047], [0.467, 7.527, 11.07], [3.69, 5.345, 8.915], [2.133, 2.661, 9.852], [4.397, 9.267, 8.378], [8.334, 3.229, 4.088], [1.918, 10.117, 10.526], [5.999, 2.272, 5.17], [10.9, 1.001, 6.433], [8.881, 7.887, 10.351], [1.899, 10.762, 4.095], [4.032, 0.608, 0.43], [6.623, 10.041, 6.926], [3.157, 9.441, 1.942], [8.869, 8.345, 2.395], [1.569, 4.745, 2.92], [7.857, 2.39, 10.014], [4.925, 5.396, 2.26], [10.83, 7.727, 3.665], [2.885, 7.396, 7.217], [9.954, 1.408, 10.894], [0.01, 3.917, 0.597], [6.754, 5.194, 8.786], [8.532, 7.289, 4.915], [6.876, 10.237, 9.886], [3.182, 5.865, 4.528], [2.806, 4.989, 0.831], [5.639, 7.449, 9.445], [3.047, 7.669, 10.542], [2.224, 8.169, 4.603], [10.182, 2.806, 8.772], [10.19, 10.68, 3.276], [7.222, 6.126, 0.098], [5.181, 3.312, 7.434], [7.591, 5.621, 2.883], [9.795, 1.803, 2.239], [4.964, 10.999, 4.017], [7.668, 2.846, 7.666], [8.098, 1.137, 6.001], [2.802, 3.389, 7.084], [8.893, 0.359, 8.588], [0.692, 4.67, 7.631], [3.806, 2.792, 1.661], [4.713, 8.141, 3.813], [6.247, 3.089, 2.199], [2.665, 0.991, 6.109], [10.843, 9.402, 5.677], [1.76, 9.977, 7.07], [10.536, 5.278, 3.914], [1.707, 7.114, 2.042], [8.963, 5.916, 7.408], [9.255, 10.33, 0.405], [0.676, 6.503, 5.791], [0.105, 7.841, 8.247], [1.165, 0.976, 0.917], [6.975, 1.054, 0.849], [9.323, 4.985, 9.716], [9.576, 3.387, 6.358], [7.352, 0.723, 3.5], [5.299, 1.883, 9.786], [7.035, 4.946, 5.765], [3.947, 9.42, 5.8], [3.152, 0.474, 8.766], [5.011, 0.687, 6.634], [0.265, 9.524, 1.362], [1.235, 5.39, 9.955], [5.774, 3.902, 10.974], [8.371, 3.773, 1.057]], "Ta": [[3.544, 9.807, 3.796], [1.941, 8.695, 0.701], [2.164, 4.169, 8.722], [4.01, 7.402, 5.361]], "Ti": [[3.615, 10.66, 7.236], [7.502, 3.152, 5.763], [10.056, 4.421, 7.776], [1.085, 11.061, 5.738], [7.983, 6.349, 9.494], [9.473, 1.666, 7.309]]}}, "run_times": ["melt and quench on the learned potential PET-MAD-S 1.6 (with VASP's single points, to correct its pressure), 6 runs (98 to 102 atoms): 8,943 to 10,201 s each on 4 vCPUs (AMD EPYC).", "r²SCAN+rVV10 relaxation in VASP, 6 runs (98 to 102 atoms): 450 to 1,408 s each on 16 vCPUs (AMD EPYC).", "r²SCAN response to a field in VASP, 4 runs (98 to 102 atoms): 1,976 to 4,496 s each on 16 vCPUs (AMD EPYC, Intel Xeon).", "r²SCAN response to a field in VASP (again, by damped steps, as the Born charges had missed their sum rule), 3 runs (102 atoms): 3,196 to 7,719 s each on 16 vCPUs (AMD EPYC, Intel Xeon).", "r²SCAN+rVV10 force constants in VASP, 4 runs (98 to 102 atoms): 721 to 1,144 s each on 16 vCPUs (AMD EPYC).", "r²SCAN+rVV10 elastic constants in VASP, 5 runs (102 atoms): 966 to 1,979 s each on 16 vCPUs (AMD EPYC, Intel Xeon).", "HSE06 levels in VASP, 4 runs (98 to 102 atoms): 207 to 313 s each on 16 vCPUs (AMD EPYC, Intel Xeon).", "r²SCAN optical spectrum in VASP, 4 runs (98 to 102 atoms): 556 to 1,155 s each on 16 vCPUs (AMD EPYC, Intel Xeon).", "r²SCAN+rVV10 elastic constants in VASP, with no result: 1,213 s on 16 vCPUs (AMD EPYC)."]}